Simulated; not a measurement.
{"formula": "Mn3Ge", "space_group": "Pmmn", "property": "optical response and colour of a metal", "method": {"name": "r²SCAN", "program": "dft", "known_error": "In our tests on 21 metals, its reflectance near 633 nm missed the measured one by 4 percentage points in the median, but by 19 to 28 in copper, TiN and AuAl₂, and in an earlier test by 38 in VN."}, "notes": ["The spectrum is that of independent particles, without local fields or spin–orbit coupling. The free electrons' damping isn't calculated, but taken as 0.1 eV. The transitions between bands are smeared by 0.1 eV, and their lifetimes, which would smooth peaks and dips, are left out.", "A reflectance is a flat surface's at normal incidence, and the colour is that of its mirror reflection in daylight. They and ε are means over polarisations. The film is free-standing and has that mean ε, and the sunlight is AM1.5G. The sphere is far smaller than the wavelength, and a value for a range is a mean over photon energy.", "These are the figures of the magnetic order that is given, and can change much with that order. The plasma energy and colour can be far off if the moments are false.", "The lowest plasmon is taken as the first energy at which ε₁ rises through zero with an ε₂ under 2, or under 5 if that zero is sharp. The strongest peak of energy loss can lie far higher. Over 8 eV ε₁ often grazes zero, so the plasmon can be many eV wide, and another zero could have counted. Its energy hasn't been tested against measurement.", "The remaining notes are on the crystal's structure and ground state.", "r²SCAN can give a metal moments that are too large, or that the real one lacks, and can choose the wrong order.", "r²SCAN's large moments on Mn made several metals' volumes over 5% too large in our tests."], "caution": "The crystal's structure or ground state is in some doubt; see the notes after the results.", "values": {"unscreened_plasma_energy_of_free_electrons_eV": 3.21, "least_unscreened_plasma_energy_over_polarisations_eV": 2.72, "polarisation_of_plasmon_and_onset": "along b", "lowest_plasmon_eV": 17.62, "interband_onset_eV": null, "reflectance_percent": {"450 nm": 47, "550 nm": 49, "633 nm": 51, "650 nm": 51}, "permittivity_at_633_nm": {"ε1": 3.8, "ε2": 20}, "interband_ε2": {"0.5 eV": 42, "0.75 eV": 31, "1 eV": 25, "1.25 eV": 25, "1.5 eV": 24, "2 eV": 19, "3 eV": 16, "5 eV": 11}, "colour_CIELAB": {"L*": 76, "a*": 0, "b*": 2, "C*": 2}, "sunlight_absorbed_by_an_opaque_piece_percent": 47, "daylight_through_a_10_nm_film_percent": 24, "width_of_hyperbolic_range_eV": 0.0, "absorption_of_a_small_sphere_in_water_um2_per_um3": {"400 to 700 nm": 13, "700 to 1350 nm": 5.0}, "mean_interband_ε2_from_800_to_2500_nm": 28}, "structure": {"origin_choice": 2, "cell": {"a": 4.453, "b": 5.31, "c": 4.614}, "sites": [["Mn", "2a", 0.25, 0.25, 0.174], ["Mn", "4e", 0.25, 0.5011, 0.6777], ["Ge", "2b", 0.25, 0.75, 0.186]], "relaxed_in": "r²SCAN", "starting_structure": "a guess, made by putting other elements into a known structure and scaling its cell"}, "ground_state": {"method": "r²SCAN", "program": "dft", "energy_above_hull_meV_per_atom": 24, "magnetic_order": "ferrimagnetic"}, "notes_on_the_results": {"notes": ["The free electrons' plasma energy is 3.21 eV (3.3 along a, 3.6 along b and 2.7 along c). The plasmon is given for light polarised along b, where the crystal conducts best. That polarisation's ε₁ first rises through zero at 0.88 eV, but with an ε₂ of 30 that is too damped to count as a plasmon. The lowest zero that is sharp, or has little loss, is the plasmon at 17.62 eV.", "For light polarised along b, the ε₂ of the transitions between bands is already over 1 at 0.3 eV, the lowest energy that is looked at, so no onset is given. A clear window, in which it stays under 1 just above the plasmon, is looked for only where the plasmon lies under 5 eV.", "At 633 nm, depending on the polarisation, it reflects 48% along a, 50% along b and 55% along c, a contrast of 6 points by the unrounded values.", "The absorption of a small sphere of it in water has no strong, clear peak between 0.5 and 5 eV, but rises to 41 μm² per μm³ by 5 eV. The sphere's plasmon needs ε₁ near −3.5 and a small ε₂.", "From 0.45 eV to 0.88 eV, ε₁ is negative for one polarisation and positive for another, and that is the widest of several such stretches. But to count as hyperbolic it has to be larger in size than ε₂ in both, and no such range is 0.05 eV wide. Within that stretch it comes nearest at 0.74 eV, where ε is −1.8 + 32i along a, −3.8 + 34i along b and 3.7 + 36i along c.", "The remaining notes are on the crystal's structure and ground state.", "Another structure of this formula, one from our own calculations in space group I4/mmm, lies 17 meV per atom below the crystal."]}, "run_times": {"this_property": ["r²SCAN single point with independent-particle optics (8 atoms, 784 k-points, 65 empty bands, spin-polarised): 12 min on 16 vCPUs (AMD EPYC)."]}}